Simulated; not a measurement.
{"formula": "C8H12HgN2S2", "space_group": "C2/c", "property": "effective masses", "method": {"name": "r²SCAN+rVV10 without spin–orbit coupling or phonons, as the bare bands' conductivity masses, averaged over each edge's carriers at 300 K", "program": "The DFT code and BoltzTraP2 26.3.1", "known_error": "In our tests against HSE06 with spin–orbit coupling, r²SCAN's mean masses were 8% off for the electrons of 12 semiconductors and 13% off for the holes of nine, which were mostly too light."}, "notes": ["A carrier's mass is the harmonic mean over directions.", "The distance to the next band is the least at one k-point, among the states within 0.1 eV of the edge.", "Coordinates of k are in the reciprocal axes of the conventional cell.", "The remaining notes are on the crystal's structure and ground state.", "The gap in r²SCAN+rVV10 is typically 20 to 30% too narrow, by our tests."], "values": {"electron_mass_mₑ": 0.5, "electron_masses_by_direction_mₑ": {"along [101]": 0.21, "along b": 1.0, "at 6° from [10−1]": 4.9}, "electron_density_of_states_mass_mₑ": 1.4, "effective_density_of_conduction_states_at_300_K_per_cm3": 4.2e+19, "conduction_bottom_at": "zone-boundary point k = (0.5, 0.5, −0.5)", "distance_to_the_next_conduction_band_eV": 0.87, "hole_mass_mₑ": 1.3, "hole_masses_by_direction_mₑ": {"along [101]": 0.46, "along b": 14, "at 7° from [10−1]": 15}, "hole_density_of_states_mass_mₑ": 4.1, "effective_density_of_valence_states_at_300_K_per_cm3": 2.1e+20, "valence_top_at": "Γ", "distance_to_the_next_valence_band_eV": 0.16}, "structure": {"cell": {"a": 12.804, "b": 7.005, "c": 11.581, "beta": 101.73}, "sites": [["N", "8f", 0.0601, 0.2366, 0.1536], ["H", "8f", 0.0487, 0.2546, 0.0646], ["H", "8f", 0.0341, 0.0638, 0.6616], ["H", "8f", 0.0812, 0.0805, 0.3666], ["H", "8f", 0.1401, 0.2152, 0.1809], ["H", "8f", 0.1416, 0.4452, 0.6085], ["H", "8f", 0.2166, 0.1416, 0.6925], ["Hg", "4e", 0, 0.5305, 0.25], ["C", "8f", 0.0005, 0.0718, 0.1845], ["C", "8f", 0.1889, 0.3597, 0.5604], ["C", "8f", 0.2064, 0.4246, 0.4517], ["C", "8f", 0.2312, 0.1876, 0.6077], ["S", "8f", 0.1522, 0.3554, 0.8929]], "relaxed_in": "r²SCAN+rVV10", "starting_structure": "a measured one from the Crystallography Open Database"}, "ground_state": {"method": "r²SCAN+rVV10", "program": "dft", "energy_above_hull_meV_per_atom": 149, "magnetic_order": "none"}, "run_times": {"this_property": ["r²SCAN+rVV10 single point with band energies, 6 runs (50 atoms, 24 k-points): from 13 s (bands at 34 k-points) to 45 s (bands at 320 k-points) on 16 vCPUs (AMD EPYC), summing to 2.9 min.", "BoltzTraP2, band interpolation and Boltzmann transport (50 atoms, 4 bands, 774 irreducible k-points): 26 s on 4 vCPUs (AMD EPYC).", "Together these used 48 vCPU-minutes."]}}